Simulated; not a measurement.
{"formula": "AgAlSiSe4", "space_group": "I-4", "property": "orbital make-up of the electronic states", "method": {"name": "r²SCAN+rVV10, with Löwdin's projections of the states", "program": "our DFT code", "known_error": "In our tests on 61 crystals, our DFT code and VASP agreed within 0.05 eV on a centre and 1 point on a share nine times in ten, but another choice of orbitals often changes a share by 10 to 60% of itself, and typically moves a centre by 0.1 eV, or by 0.3 for an early metal's d and 0.7 for a metal's p."}, "notes": ["Our DFT code projects the states on free atoms' orbitals, made orthogonal by Löwdin's method, and our own script averages over energy, so counts and shares are approximate.", "A shell's centre is the mean energy of the middle 80% of its filled states, over all its element's atoms, and its marks are the means around their 10% and 90% points. Its count includes its share of the bonds, so a formally empty shell has one too.", "Energies are from the valence-band top, and states are counted down to −12 eV, or −17 for Al 3p, Si 3p and Se 4p. A shell may have gaps between its marks, so its centre is a mean and needn't be a level. Weight in a distant band can pull a mark far out, and the centre too.", "The shares of the highest filled and the lowest empty state are means over any states that are degenerate with them. Those within 0.3 eV can differ, since a flatter band nearby can outweigh that state.", "These states are calculated without spin–orbit coupling, which would split Se 4p.", "The remaining notes are on the crystal's structure and ground state.", "r²SCAN+rVV10 puts Cu's and Ag's filled d levels too high, so such a compound's gap is typically 0.6 to 1.1 eV too narrow, and can close."], "caution": "Some of these results are doubtful; see the notes after them.", "values": {"filled_shells": {"Ag 4d": {"electrons_per_atom": 9.9, "centre_eV": -2.85, "lower_mark_eV": -3.9, "upper_mark_eV": -1.0}, "Al 3p": {"electrons_per_atom": 1.7, "centre_eV": null, "lower_mark_eV": null, "upper_mark_eV": -1.3}, "Si 3p": {"electrons_per_atom": 2.3, "centre_eV": null, "lower_mark_eV": null, "upper_mark_eV": -2.3}, "Se 4p": {"electrons_per_atom": 4.6, "centre_eV": -2.58, "lower_mark_eV": -5.5, "upper_mark_eV": -0.5}}, "shares_within_0.3_eV_of_the_valence_band_top_percent": {"Se 4p": 74, "Ag 4d": 20, "Si 3p": 1, "Al 3p": 1, "the rest": 4}, "shares_within_0.3_eV_of_the_conduction_band_bottom_percent": {"Se 4p": 35, "Al 3p": 12, "Si 3p": 3, "Ag 4d": 1, "the rest": 49}, "shares_of_the_highest_filled_state_percent": {"Se 4p": 76, "Ag 4d": 21, "the rest": 3}, "shares_of_the_lowest_empty_state_percent": {"Se 4p": 19, "the rest": 80}}, "structure": {"cell": {"a": 5.92, "c": 9.968}, "sites": [["Ag", "2a", 0, 0, 0], ["Al", "2b", 0, 0, 0.5], ["Si", "2c", 0, 0.5, 0.25], ["Se", "8g", 0.2218, 0.2445, 0.3605]], "relaxed_in": "r²SCAN+rVV10", "starting_structure": "a calculated one, made by putting other elements into a structure from the Materials Project or the Crystallography Open Database and relaxing it with the learned potential PET-OMat"}, "ground_state": {"method": "r²SCAN+rVV10", "program": "our DFT code", "energy_above_hull_meV_per_atom": 6, "magnetic_order": "none"}, "notes_on_the_results": {"notes": ["Part of Al 3p lies far down, among the s bands, which pull its lower mark down to −13.3 eV, and can pull its centre too, which comes out at −5.89 eV, so neither is given as a value.", "Part of Si 3p lies far down, among the s bands, which pull its lower mark down to −13.0 eV, and can pull its centre too, which comes out at −5.88 eV, so neither is given as a value.", "The rest of the states lies in shells that aren't named, such as most elements' outer s, or in no orbital, as between the atoms. At the conduction-band bottom it is so large that the named shells are a poor description. Most metals' empty p shells aren't projected on, so their neighbours' counts and shares take in part of that weight."]}, "run_times": {"this_property": ["Our DFT code, r²SCAN+rVV10 single point with density of states (7 atoms, 5×5×5 k-mesh, 11×11×11 k-mesh for the density of states): 23 s on 16 vCPUs (AMD EPYC)."]}}